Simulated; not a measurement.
{"formula": "Tl2Pd3PtS6", "space_group": "P-3m1", "property": "Bader charges", "method": {"name": "r²SCAN, with Bader's analysis of the density", "program": "our DFT code", "known_error": "In our tests on over 100 crystals, our DFT code's and VASP's mean charges of an element differed by 0.01 e in the median, and by about 0.3 e at most, in perchlorates, where our DFT code's match a calculation with all the electrons."}, "notes": ["A Bader charge is not an oxidation state: in a salt it's usually smaller, and in an alloy it also counts how the atoms share the space.", "Our own script averages the atoms' charges, and gives any maximum of the density on a bond between two like atoms of a non-metal or metalloid to those atoms.", "The values leave out spin–orbit coupling."], "caution": "The crystal's structure or ground state is in some doubt; see the notes after the results.", "values": {"mean_charges_e": {"Tl": 0.62, "Pd": 0.32, "Pt": 0.54, "S": -0.46}, "mean_basin_volumes_Å3": {"Tl": 28.9, "Pd": 16.7, "Pt": 16.2, "S": 23.4}}, "structure": {"cell": {"a": 7.066, "c": 6.127}, "sites": [["Tl", "2d", "1/3", "2/3", 0.3802], ["Pd", "3e", 0.5, 0, 0], ["Pt", "1a", 0, 0, 0], ["S", "6i", 0.1691, 0.8309, 0.8033]], "relaxed_in": "r²SCAN", "starting_structure": "a calculated one from the Open Quantum Materials Database"}, "ground_state": {"method": "r²SCAN", "program": "our DFT code", "energy_above_hull_meV_per_atom": 0, "magnetic_order": "none"}, "notes_on_the_results": {"notes": ["The remaining notes are on the crystal's structure and ground state.", "Without spin–orbit coupling, a narrow gap in r²SCAN of a compound of Sb, Te, Hg or Tl can be too wide as well as too narrow."]}, "run_times": {"this_property": ["Our DFT code, r²SCAN single point with Bader charges (12 atoms, 162 k-points): 15 s on 4 vCPUs (Intel Xeon)."]}}